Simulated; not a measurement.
{"formula": "ScGa6Al2", "space_group": "P2_1/c", "property": "electric field gradients and quadrupole couplings", "method": {"name": "r²SCAN", "program": "dft", "known_error": "In our tests on 74 crystals, 83 quadrupole couplings of various elements lay typically 10% from the measured ones, and within 25% four times in five, though small ones can be far off."}, "notes": ["The gradients are for atoms at rest. Vzz is the tensor's principal value of largest size. A coupling is the size of eQVzz/h, for the isotope's tabulated quadrupole moment Q (Stone, IAEA, INDC(NDS)-0833, 2021). A site's number counts its element's sites in the structure's order."], "caution": "Some of these results are doubtful; see the notes after them.", "structure": {"cell": {"a": 4.122, "b": 9.865, "c": 8.227, "beta": 107.19}, "sites": [["Sc", "2a", 0, 0, 0], ["Ga", "4e", 0.008, 0.2179, 0.515], ["Ga", "4e", 0.2196, 0.007, 0.3701], ["Ga", "4e", 0.3912, 0.1455, 0.8298], ["Al", "4e", 0.3769, 0.6468, 0.3076]], "relaxed_in": "r²SCAN", "starting_structure": "a calculated one from the Alexandria database"}, "values": {"sites": {"Sc": {"Vzz_1e21_V_per_m2": -1.08, "asymmetry": 0.34, "isotope": "45Sc", "quadrupole_coupling_size_MHz": 5.76, "highest_NQR_line_MHz": 1.22}, "Ga1": {"Vzz_1e21_V_per_m2": -4.99, "asymmetry": 0.98, "isotope": "69Ga", "quadrupole_coupling_size_MHz": 20.7, "highest_NQR_line_MHz": 11.9}, "Ga2": {"Vzz_1e21_V_per_m2": -4.6, "asymmetry": 0.31, "isotope": "69Ga", "quadrupole_coupling_size_MHz": 19.0, "highest_NQR_line_MHz": 9.67}, "Ga3": {"Vzz_1e21_V_per_m2": 5.9, "asymmetry": 0.96, "isotope": "69Ga", "quadrupole_coupling_size_MHz": 24.4, "highest_NQR_line_MHz": 13.9}, "Al": {"Vzz_1e21_V_per_m2": 1.52, "asymmetry": 0.89, "Vzz_axis": "at 73° to its shortest bond (to Ga)", "isotope": "27Al", "quadrupole_coupling_size_MHz": 5.39, "highest_NQR_line_MHz": 1.45}}}, "ground_state": {"method": "r²SCAN", "program": "dft", "energy_above_hull_meV_per_atom": 100, "magnetic_order": "none"}, "notes_on_the_results": {"notes": ["By Löwdin's projections, Al's p orbital along the axis of Vzz holds 0.57 electrons, and the two across it 0.67 each on average. These counts move charge from anions to cations, so they compare only between sites with like neighbours, and to about 0.03 electron. In our tests an imbalance of under 0.2 electron followed the gradient poorly.", "At Sc, Ga1, Ga2 and Ga3, a coarser mesh of k-points may change the gradient by up to a quarter, or by 0.04 × 10²¹ V/m² where it is small.", "Where the asymmetry is near 1, Vzz's sign and axis say little."]}, "run_times": {"this_property": ["r²SCAN single point with electric field gradients, 2 runs (18 atoms): 19 s (280 k-points) and 51 s (624 k-points) on 16 vCPUs (Intel Xeon).", "r²SCAN single point (18 atoms, 280 k-points): 45 s on 16 vCPUs (Intel Xeon).", "Together these used 31 vCPU-minutes."]}}